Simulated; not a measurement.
{"formula": "La4FeIn", "space_group": "Immm", "property": "Bader charges", "method": {"name": "r²SCAN, with Bader's analysis of the density", "program": "our DFT code", "known_error": "In our tests on over 100 crystals, our DFT code's and VASP's mean charges of an element differed by 0.01 e in the median, and by about 0.3 e at most, in perchlorates, where our DFT code's match a calculation with all the electrons."}, "notes": ["Sites are numbered by element in the order of the structure's list, and are given only where an element's atoms differ by 0.05 e or more.", "A Bader charge is not an oxidation state: in a salt it's usually smaller, and in an alloy it also counts how the atoms share the space.", "Our own script averages the atoms' charges, and gives any maximum of the density on a bond between two like atoms of a non-metal or metalloid to those atoms.", "Electrons between the atoms, as in an electride, count as an atom's unless the density has a maximum there.", "The remaining notes are on the crystal's structure and ground state.", "r²SCAN puts the magnetic metals Cr, Fe and Co too low in energy beside many of their compounds, so one that has been made can seem unstable, most of all where that element is among its competing phases.", "r²SCAN can give a metal moments that are too large, or that the real one lacks, and can choose the wrong order."], "caution": "The crystal's structure or ground state is in some doubt; see the notes after the results.", "values": {"mean_charges_e": {"La": 0.78, "Fe": -1.3, "In": -1.82}, "charges_of_unlike_sites_e": {"La1": 0.5, "La2": 0.92, "La3": 0.85}, "mean_basin_volumes_Å3": {"La": 29.1, "Fe": 22.8, "In": 43.3}}, "structure": {"cell": {"a": 6.139, "b": 7.406, "c": 16.046}, "sites": [["La", "4g", 0, 0.2771, 0], ["La", "4i", 0, 0, 0.19], ["La", "8l", 0, 0.2359, 0.3797], ["Fe", "4e", 0.3109, 0, 0], ["In", "4j", 0.5, 0, 0.3054]], "relaxed_in": "r²SCAN", "starting_structure": "a calculated one from the Alexandria database"}, "ground_state": {"method": "r²SCAN", "program": "our DFT code", "energy_above_hull_meV_per_atom": 78, "magnetic_order": "antiferromagnetic"}, "notes_on_the_results": {"notes": ["The remaining notes are on the crystal's structure and ground state.", "The crystal's relaxation moved far from the starting structure.", "The crystal's relaxation began in space group C2/m with 12 atoms in the primitive cell, and ended within 0.03 Å of the higher symmetry of space group Immm.", "In its magnetic order, a distortion strains the crystal by up to 0.3% and shifts atoms by up to 0.05 Å, which is averaged out in the structure that is given."]}, "run_times": {"this_property": ["Our DFT code, r²SCAN single point with Bader charges (24 atoms, 128 k-points, spin-polarised): 6.5 min on 16 vCPUs (AMD EPYC)."]}}